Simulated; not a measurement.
{"formula": "RbMnSbCl6", "space_group": "P312", "property": "electric field gradients and quadrupole couplings", "method": {"name": "r²SCAN+U+rVV10 (U = 1.7 eV on Mn)", "program": "dft", "known_error": "In our tests on 74 crystals, none a known magnet or with a U, 83 quadrupole couplings lay typically 10% from the measured ones, but small ones can be far off, and in four salts with nearly degenerate d orbitals Fe's Mössbauer splittings were mostly 1.6 to 3 times too large."}, "notes": ["The gradients are for atoms at rest. Vzz is the tensor's principal value of largest size. A coupling is the size of eQVzz/h, for the isotope's tabulated quadrupole moment Q (Stone, IAEA, INDC(NDS)-0833, 2021).", "Spin–orbit coupling is left out, which can move the gradients at and beside Sb. In our tests it moved some heavy elements' by next to nothing, and Bi's in Bi₂Se₃ by over half.", "The gradients are those of the magnetic state, whose order, uneven filling of the orbitals or slight distortion can give a site a gradient or an asymmetry that the structure's symmetry forbids. Where it makes a site's atoms differ, the largest is given. An NQR line leaves out the hyperfine field of that order, which would split it.", "The remaining notes are on the crystal's structure and ground state.", "In our tests on five chlorides and bromides, the gap in r²SCAN with a U was up to 1.5 eV too narrow.", "With spin–orbit coupling a gap in r²SCAN+U+rVV10 is usually too narrow, so it needn't be nearer the real one than the gap without.", "r²SCAN+U+rVV10 can choose the wrong magnetic order, or give one to a crystal that really has none."], "caution": "Some of these results are doubtful; see the notes after them.", "values": {"sites": {"Rb": {"Vzz_1e21_V_per_m2": -1.71, "asymmetry": 0.0, "isotope": "87Rb", "quadrupole_coupling_size_MHz": 5.52, "highest_NQR_line_MHz": 2.76}, "Mn": {"Vzz_1e21_V_per_m2": -0.155, "asymmetry": 0.0, "isotope": "55Mn", "quadrupole_coupling_size_MHz": 1.24, "highest_NQR_line_MHz": 0.371}, "Sb": {"Vzz_1e21_V_per_m2": 0.34, "asymmetry": 0.03, "isotope": "121Sb", "quadrupole_coupling_size_MHz": 4.49, "highest_NQR_line_MHz": 1.35}, "Cl": {"Vzz_1e21_V_per_m2": 8.24, "asymmetry": 0.96, "Vzz_axis": "towards a neighbouring Sb", "isotope": "35Cl", "quadrupole_coupling_size_MHz": 16.3, "highest_NQR_line_MHz": 9.3}}}, "structure": {"cell": {"a": 6.77, "c": 7.025}, "sites": [["Rb", "1a", 0, 0, 0], ["Mn", "1d", "1/3", "2/3", 0.5], ["Sb", "1f", "2/3", "1/3", 0.5], ["Cl", "6l", 0.0132, 0.3792, 0.7118]], "relaxed_in": "r²SCAN+U+rVV10 (U = 1.7 eV on Mn)", "starting_structure": "a calculated one from the Alexandria database"}, "ground_state": {"method": "r²SCAN+U+rVV10", "program": "dft", "energy_above_hull_meV_per_atom": 43, "magnetic_order": "antiferromagnetic", "kind_of_order_is_decided_in_this_method": false}, "notes_on_the_results": {"notes": ["By Löwdin's projections, Cl's p orbital along the axis of Vzz holds 1.73 electrons, and the two across it 1.92 each on average. These counts move charge from anions to cations, so they compare only between sites with like neighbours, and to about 0.03 electron. In our tests an imbalance of under 0.2 electron followed the gradient poorly.", "Where the asymmetry is near 1, Vzz's sign and axis say little.", "The remaining notes are on the crystal's structure and ground state.", "The magnetic order is undecided, since the lowest states are too close to rank with confidence.", "The gap depends on the order: in r²SCAN+U+rVV10 and on the same k-points, another state, with a net moment of 5.0 μB per formula unit, has a gap that is 0.06 eV narrower."]}, "run_times": {"this_property": ["r²SCAN+U+rVV10 single point with electric field gradients (18 atoms, 96 k-points, spin-polarised): 1.8 min on 16 vCPUs (Intel Xeon).", "r²SCAN+U+rVV10 single point (18 atoms, 96 k-points, spin-polarised): 2.0 min on 16 vCPUs (Intel Xeon).", "Together these used 62 vCPU-minutes."]}}